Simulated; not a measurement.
{"material": "amorphous Nb₅₇Ti₃₇Ta₆ oxide", "nominal_atomic_percent": {"Nb": 17.19, "O": 69.83, "Ta": 1.81, "Ti": 11.16}, "how_its_cells_were_made": "The learned potential PET-MAD-S 1.6 cooled 6 melts of about 100 atoms (starting temperature 3300 to 3800 K) at 73 to 84 K/ps, with its pressure corrected to DFT's, to 45% of their starting temperature, and then to 300 K in a few ps. VASP, in r²SCAN+rVV10 without spin, then relaxed each glass's atoms and volume at 0 K. Springs kept the hot anions from pairing. So fast a quench leaves more disorder than a real glass has, and the composition may really crystallise or unmix.", "cell": "Number 5 of 5. One cell's values scatter about the glass's.", "atoms_in_the_cell": {"Nb": 18, "O": 72, "Ta": 2, "Ti": 11}, "structure": {"method": "A learned potential's quench, last relaxed in r²SCAN+rVV10 by our DFT code.", "cubic_cell_side_angstrom": 10.997, "positions_angstrom": {"Nb": [[7.15, 8.77, 0.57], [4.54, 1.08, 7.78], [10.59, 2.54, 9.31], [3.79, 2.07, 10.54], [3.45, 9.92, 0.85], [1.32, 5.6, 8.03], [8.87, 0.54, 2.69], [3.88, 6.67, 5.09], [9.2, 8.78, 5.22], [0.76, 6.97, 5.07], [6.93, 6.13, 5.92], [7.46, 1.33, 9.87], [1.98, 0.89, 4.97], [2.01, 3.78, 3.97], [3.12, 4.89, 0.74], [6.65, 2.54, 5.11], [6.25, 5.62, 2.51], [7.8, 6.62, 8.88]], "O": [[10.43, 10.37, 8.29], [3.1, 2.19, 4.17], [2.5, 3.42, 10.55], [0.39, 4.3, 8.93], [0.29, 0.53, 6.01], [1.82, 9.58, 7.89], [8.03, 2.08, 1.12], [10.03, 0.05, 1.28], [3.85, 9.56, 2.79], [9.9, 1.54, 3.74], [9.46, 3.84, 4.97], [7.3, 10.18, 2.16], [9.48, 0.98, 9.88], [9.35, 4.77, 2.06], [2.64, 10.03, 5.21], [5.88, 3.61, 3.41], [4.57, 8.32, 5.72], [8.98, 8.67, 0.65], [9.75, 6.91, 4.59], [5.03, 5.88, 6.53], [6.82, 4.32, 1.14], [2.43, 7.35, 3.95], [0.33, 5.61, 6.48], [3.04, 4.96, 7.92], [3.03, 8.7, 10.46], [10.67, 8.24, 6.51], [4.95, 10.11, 7.3], [2.27, 7.24, 6.43], [0.19, 9.14, 10.35], [1.05, 7.16, 9.09], [6.78, 7.22, 1.72], [8.37, 5.93, 7.08], [0.36, 8.7, 4.22], [6.79, 4.17, 5.93], [10.12, 2.47, 7.49], [5.26, 1.75, 6.0], [6.56, 1.06, 8.33], [2.75, 1.02, 6.91], [4.06, 5.63, 10.29], [8.67, 5.62, 10.31], [7.65, 5.58, 3.96], [2.9, 0.69, 0.67], [5.86, 1.66, 10.92], [0.55, 5.36, 3.94], [1.07, 1.42, 9.17], [6.04, 10.24, 4.69], [8.16, 1.69, 5.82], [0.84, 2.7, 5.01], [5.31, 9.64, 0.79], [4.42, 3.17, 1.06], [4.42, 5.61, 2.0], [10.42, 3.29, 0.11], [8.24, 3.09, 9.65], [5.43, 6.5, 4.11], [9.15, 10.04, 3.89], [6.32, 5.4, 8.8], [5.04, 0.97, 2.43], [3.07, 4.89, 4.98], [7.45, 7.93, 5.02], [6.65, 7.66, 7.32], [4.03, 7.65, 8.33], [9.26, 7.9, 8.8], [3.94, 0.35, 9.42], [2.02, 3.95, 2.17], [7.72, 10.43, 10.43], [1.76, 6.24, 0.66], [6.78, 7.84, 9.99], [1.42, 0.11, 3.35], [4.41, 2.69, 8.78], [7.25, 1.57, 3.39], [8.2, 9.76, 6.49], [1.78, 8.98, 1.57]], "Ta": [[8.73, 4.06, 0.39], [6.16, 2.41, 1.87]], "Ti": [[9.55, 5.19, 3.82], [5.61, 10.34, 2.98], [0.97, 0.2, 7.73], [6.41, 9.25, 6.28], [4.57, 5.89, 8.53], [1.97, 9.36, 3.56], [3.44, 8.87, 7.18], [9.94, 2.21, 5.65], [9.7, 10.21, 10.72], [1.5, 7.93, 10.99], [10.86, 8.59, 8.36]]}}, "density": {"method": "The volume that VASP's r²SCAN+rVV10 gave after the learned potential's quench.", "known_error": "It was 4% from the measured density (root mean square) in 45 oxide glasses and dense films.", "g_per_cm3": 4.64}, "thermal_conductivity": {"method": "Calculated by the harmonic theory of Allen and Feldman, in r²SCAN+rVV10 without spin, by our plane-wave PAW DFT code. That relaxed the cell's atoms again at its volume, to 0.003 eV/Å, and found its force constants by perturbation theory, at 500 eV and Γ. They were interpolated to 4×4×4 wavevectors, with the long-ranged forces of the Born charges. A mode's diffusivity sums its couplings to the others by the heat flux, and we gave that sum's delta function a Gaussian's standard deviation of 1.1 meV, which is four spacings of the lower half of the modes. The modes have Bose–Einstein statistics, and the structure is frozen at every temperature. Anharmonicity, the long free paths of sound waves, any electrons' heat and a film's interfaces are left out.", "known_error": "It usually reads low, and it failed its check on films. For about 55 bulk oxide glasses at room temperature, it gave a median 0.8 of the measured value, and 0.65 to 1.1 for eight in ten. About a quarter of those were measured as diffusivities, which we multiplied by our own heat capacities. For 19 oxide and nitride films the median was 0.8 too, but that range was 0.5 to 1.6, and it predicted the changes between one laboratory's films no better than assuming none. In–Zn and In–Ga–Zn oxides read 0.45 to 0.75, and no oxide of Hf or Zr could be checked. Other temperatures are nearly unchecked, and the cold values can be much lower still, as Si₃N₄'s was at 100 K.", "cautions": ["Some of these results are doubtful; see the notes after them."], "at_300_k_w_per_m_k": 0.85, "along_x_y_and_z_at_300_k_w_per_m_k": [0.788, 0.898, 0.862], "by_temperature_w_per_m_k": {"100 K": 0.417, "150 K": 0.583, "200 K": 0.702, "250 K": 0.787, "300 K": 0.85, "400 K": 0.93, "500 K": 0.976, "600 K": 1.0}, "notes_on_the_results": {"cautions": ["In this cell, some interpolated modes away from Γ are imaginary, and are left out."]}}, "dielectric_response": {"method": "Perturbation theory in r²SCAN+rVV10 by our DFT code, on a shifted 2×2×2 mesh, with the ions' part from the harmonic modes at Γ. One soft mode can dominate that part in a cell.", "known_error": "These weren't themselves checked against measurements. In 356 oxide cells both constants were a median 2% above those of a method in VASP, whose static constant erred by about 25% against measured oxides. That one was 1.6 to 1.8 times too high for five of nine films with much La or Zr, and only 0.4 to 0.6 of the four highest measured constants, those of Nb₂O₅, SrTa₂O₆, LaLuO₃ and a bismuth borate.", "electronic_dielectric_constant": 5.07, "static_dielectric_constant": 36.2, "mean_born_charges_e": {"Nb": 6.48, "O": -2.63, "Ta": 6.42, "Ti": 5.47}}, "notes_on_the_results": {"remarks": ["One melt gave no relaxation. The relaxation stalled."]}, "run_times": ["r²SCAN+rVV10 relaxation, perturbation theory with a field and Allen–Feldman sums in our DFT code (103 atoms): 821 s on 16 vCPUs (AMD EPYC)."]}